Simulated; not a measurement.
{"material": "amorphous SiO₂/largely crystalline HfO₂ with an oxide layer of 75% Y and 25% Nb", "family": "dipole layers between amorphous silica and largely crystalline hafnia", "design": {"dopant": "Nb", "codopant": "Y", "share": 75}, "added_cations_1e14_per_cm2": {"Nb": 1.81, "Y": 5.44}, "method": "Learned potentials made this structure. NEP89 quenched the two films, and PET-MAD relaxed them, and then, with every mass set to 25 u, melted the middle of the stack at 5000 K, held it at 3200 K for 4.5 ps, cooled it to 1400 K in 9 ps and then to 100 K, and relaxed it. r²SCAN at 500 eV (PAW, Γ point, dipole correction) then relaxed it for up to 12 steps, towards 0.12 eV/Å. Atoms tagged 0 stayed where the potentials put them, and those tagged 2 moved as one body. The undoped stacks' and crystalline oxides' values were calculated beforehand in the DFT code, with the same PAW files. A threshold shift is the vacuum step of a blank, which is the same stack with a layer of HfO₂, less this stack's.", "check_against_measurements": "This method missed its check: for six elements, differences between mean shifts were 0.32 V off, where 0.25 was allowed and predicting no change gives 0.44. That supports a large change's direction, and not its size. The other quantities are unchecked. No measured shift was compared for Nb. Measured with Y alone, in other stacks: −0.14 V for 0.1 nm of its oxide, and −0.22 V for 0.7 nm (Zheng et al., IEEE Transactions on Electron Devices, 2022).", "limits": "There is no silicon channel, gate metal or fixed charge, and the layer was put at the interface by hand. The potentials have no explicit long-range electrostatics. PET-MAD's energies favour large dipoles more than r²SCAN's do, so it probably exaggerates differences between layers. The slab's free faces can set its gap. The melt's height is fixed by an assumed volume for each oxide, which the added thickness mostly repeats.", "note": "This is one small glass. Its step scatters from glass to glass by 0.6 to 1.2 V, depending on the layer, so only the mean of many is a prediction. A state's shares are as the DFT code divides it among the atoms, and another division would give other shares.", "zero_of_the_shifts": "The blank only adds HfO₂ to HfO₂, which should shift nothing, yet its vacuum step lies 0.26 ± 0.05 V from that of the stack with no layer, for an unknown cause. So the zero of these shifts is unsure by about that much, and those from the blank were mostly more negative than the measured ones.", "threshold_shift_of_all_cells_V": {"mean": -0.374, "standard_error": 0.071, "cells": 128, "mean_from_the_stack_with_no_layer": -0.109}, "r2SCAN": {"vacuum_step_hafnia_less_silica_eV": -1.263, "slab_gap_eV": 3.947, "highest_filled_state_shares": {"O": 0.95, "Si": 0.03, "Hf": 0.01, "Nb": 0.01, "Y": 0.01}, "lowest_empty_state_shares": {"O": 0.31, "Si": 0.01, "Hf": 0.03, "Nb": 0.62, "Y": 0.02}, "threshold_shift_V": -0.004, "largest_force_left_eV_per_angstrom": 0.225, "dopants": {"Nb": {"effective_coordination_number": 4.66, "oxygen_bond_angstrom": 1.916, "share_of_its_oxygens_on_Si": 0.64, "share_of_its_oxygens_on_Hf": 0.09}, "Y": {"effective_coordination_number": 5.21, "oxygen_bond_angstrom": 2.237, "share_of_its_oxygens_on_Si": 0.26, "share_of_its_oxygens_on_Hf": 0.59}}, "Si_O_Si_bridges": 41, "oxygens_on_one_Si": 14, "O_O_bonds": 0}, "structure_from_the_learned_potentials": {"cell_angstrom": [10.5, 10.5, 29.0], "elements": "O O Si O O O O O O Si Si O Si Si Si O O O Si O O O Si O O O Si Si O O Si O O O Si O Si O O Si O O O O O Si O Si O Si Si O O Si Si Si O O O O O Si O O O O Si Si O O O O Hf O O Hf Hf O O Hf O O O Hf O O O O O O O O O Hf O O O Hf Hf O O Hf O Hf O O Hf O Hf O Hf O O O Hf O Hf Hf O O O O O Hf Hf O Hf Hf Hf Hf O O O O O O Hf O O O O Hf O O O Nb O Y O Y O O Y Y O O Y Y Nb O O O O O O O", "tags": "0111101110000010111110111110000101101110001000100110001101101110110101012112212111112221121122221122211112222121211112222211211211111122112222221111111111111111111111", "positions_angstrom": [[4.499, 5.243, 7.986], [1.951, 2.187, 9.575], [5.638, 5.538, 12.515], [7.318, 2.981, 10.418], [6.538, 1.058, 12.165], [5.368, 9.921, 7.815], [6.017, 7.129, 12.285], [9.026, 3.084, 12.28], [2.922, 5.962, 9.783], [0.792, 3.009, 8.636], [7.914, 2.068, 6.362], [8.447, 5.785, 8.495], [2.76, 0.124, 5.621], [0.438, 2.083, 5.851], [9.23, 6.591, 9.682], [2.792, 8.955, 5.208], [1.934, 5.748, 12.154], [9.742, 8.12, 9.394], [1.621, 6.352, 10.664], [8.021, 6.757, 10.756], [0.732, 10.286, 9.698], [0.823, 3.657, 5.466], [6.622, 7.617, 10.849], [7.022, 9.191, 10.863], [10.185, 9.142, 11.909], [8.748, 0.825, 10.897], [10.037, 1.034, 16.38], [3.788, 9.513, 8.009], [1.086, 4.467, 7.917], [6.609, 2.054, 5.356], [2.963, 7.455, 6.039], [5.519, 7.238, 9.646], [4.731, 3.863, 5.731], [9.257, 4.353, 14.584], [4.541, 5.879, 9.571], [4.02, 1.155, 5.203], [1.371, 6.424, 13.543], [1.564, 7.964, 10.65], [7.025, 4.749, 13.029], [8.201, 5.135, 7.038], [9.337, 1.757, 5.608], [6.716, 5.608, 6.469], [3.302, 1.127, 14.256], [8.079, 3.522, 7.066], [2.84, 0.066, 7.24], [6.01, 0.874, 8.231], [5.1, 5.171, 10.972], [5.057, 2.26, 5.889], [9.622, 5.495, 6.268], [8.839, 2.469, 10.766], [6.056, 2.069, 10.98], [3.342, 8.028, 7.516], [1.396, 0.926, 5.161], [5.08, 5.308, 6.456], [2.125, 0.556, 10.064], [7.638, 10.434, 11.758], [7.493, 1.018, 7.552], [2.276, 0.613, 11.687], [1.512, 5.359, 14.802], [1.676, 6.366, 6.056], [4.631, 5.415, 13.786], [8.154, 3.659, 13.538], [9.953, 2.966, 9.65], [4.261, 6.503, 5.658], [3.335, 10.066, 9.508], [0.118, 5.838, 10.177], [0.707, 5.04, 6.405], [0.251, 8.924, 10.42], [0.707, 1.94, 7.433], [1.1, 3.086, 13.423], [5.08, 1.998, 7.502], [5.829, 1.018, 9.778], [9.057, 4.765, 22.3], [5.588, 10.283, 20.297], [8.139, 7.461, 14.643], [3.806, 2.178, 23.405], [7.306, 2.179, 23.407], [7.164, 4.936, 17.999], [5.555, 6.127, 23.78], [2.164, 9.035, 18.118], [10.458, 0.244, 17.817], [5.582, 7.548, 19.304], [2.364, 7.634, 14.082], [8.968, 8.941, 18.342], [0.302, 8.901, 22.024], [9.058, 3.323, 23.829], [3.805, 8.901, 22.021], [2.011, 10.48, 19.947], [9.015, 5.092, 20.151], [3.81, 6.179, 21.822], [5.564, 10.471, 16.157], [9.814, 2.665, 16.608], [7.3, 8.9, 22.022], [9.05, 10.013, 22.307], [7.304, 6.181, 21.822], [9.051, 0.879, 23.78], [2.155, 5.037, 20.1], [0.349, 6.532, 19.651], [5.553, 10.017, 22.31], [7.31, 3.65, 22.014], [2.055, 3.32, 23.823], [0.136, 1.028, 19.768], [3.486, 2.427, 18.511], [5.504, 3.591, 18.336], [0.325, 8.086, 18.117], [0.306, 6.181, 21.82], [5.558, 4.767, 22.298], [5.554, 0.882, 23.786], [0.302, 7.424, 23.41], [7.63, 7.547, 17.637], [3.804, 7.425, 23.41], [5.499, 7.346, 16.043], [9.05, 8.569, 23.834], [5.549, 5.057, 20.102], [6.906, 1.451, 16.056], [2.15, 7.588, 19.819], [7.276, 6.328, 19.585], [0.304, 2.178, 23.404], [2.053, 6.125, 23.776], [3.808, 3.649, 22.012], [2.054, 0.878, 23.777], [0.302, 0.93, 21.821], [8.986, 7.544, 19.802], [7.244, 0.974, 19.685], [7.3, 7.425, 23.411], [10.43, 9.164, 14.848], [2.069, 3.978, 18.284], [2.053, 10.012, 22.305], [5.572, 8.777, 17.505], [3.846, 6.44, 19.558], [3.91, 5.04, 17.98], [9.068, 10.126, 20.087], [0.778, 2.701, 19.052], [8.61, 0.348, 16.112], [3.811, 0.93, 21.823], [2.053, 8.568, 23.833], [3.993, 0.913, 19.782], [8.931, 2.127, 19.965], [7.301, 0.931, 21.824], [0.306, 3.65, 22.01], [5.551, 8.572, 23.839], [2.057, 4.764, 22.298], [9.054, 6.127, 23.778], [5.556, 3.325, 23.825], [7.16, 9.985, 18.276], [9.328, 8.449, 13.637], [10.369, 6.839, 13.23], [7.266, 6.157, 15.911], [5.615, 2.255, 19.845], [9.135, 3.673, 18.479], [0.615, 1.237, 15.187], [7.41, 2.569, 14.489], [1.845, 9.974, 14.112], [3.609, 6.385, 15.479], [5.281, 2.781, 16.497], [3.514, 7.629, 17.649], [3.029, 2.405, 12.575], [3.585, 1.248, 16.346], [0.558, 3.51, 15.043], [2.321, 9.832, 16.295], [2.029, 3.345, 16.33], [0.396, 5.221, 18.102], [8.07, 9.843, 13.184], [4.749, 2.77, 11.476], [4.03, 10.132, 18.242], [7.296, 2.242, 17.946]]}, "structure_after_r2SCAN": {"cell_angstrom": [10.5, 10.5, 29.0], "elements": "O O Si O O O O O O Si Si O Si Si Si O O O Si O O O Si O O O Si Si O O Si O O O Si O Si O O Si O O O O O Si O Si O Si Si O O Si Si Si O O O O O Si O O O O Si Si O O O O Hf O O Hf Hf O O Hf O O O Hf O O O O O O O O O Hf O O O Hf Hf O O Hf O Hf O O Hf O Hf O Hf O O O Hf O Hf Hf O O O O O Hf Hf O Hf Hf Hf Hf O O O O O O Hf O O O O Hf O O O Nb O Y O Y O O Y Y O O Y Y Nb O O O O O O O", "tags": "0111101110000010111110111110000101101110001000100110001101101110110101012112212111112221121122221122211112222121211112222211211211111122112222221111111111111111111111", "positions_angstrom": [[4.499, 5.243, 7.986], [1.976, 2.23, 9.562], [5.612, 5.833, 12.418], [7.243, 3.098, 10.208], [6.514, 1.25, 12.067], [5.368, 9.921, 7.815], [6.016, 7.4, 12.135], [8.959, 3.334, 12.049], [2.889, 6.165, 9.579], [0.792, 3.009, 8.636], [7.914, 2.068, 6.362], [8.447, 5.785, 8.495], [2.76, 0.124, 5.621], [0.438, 2.083, 5.851], [9.215, 6.698, 9.575], [2.792, 8.955, 5.208], [2.01, 5.964, 11.936], [9.692, 8.189, 9.109], [1.601, 6.541, 10.472], [8.026, 6.962, 10.653], [0.674, 10.378, 9.392], [0.823, 3.657, 5.466], [6.625, 7.814, 10.682], [6.985, 9.388, 10.654], [9.976, 9.319, 11.567], [8.689, 0.988, 10.776], [10.075, 1.387, 15.917], [3.788, 9.513, 8.009], [1.086, 4.467, 7.917], [6.609, 2.054, 5.356], [2.963, 7.455, 6.039], [5.53, 7.348, 9.504], [4.731, 3.863, 5.731], [9.267, 4.668, 14.26], [4.507, 6.024, 9.483], [4.02, 1.155, 5.203], [1.354, 6.697, 13.249], [1.471, 8.143, 10.439], [7.011, 5.044, 12.858], [8.201, 5.135, 7.038], [9.337, 1.757, 5.608], [6.716, 5.608, 6.469], [3.163, 1.554, 13.759], [8.079, 3.522, 7.066], [2.84, 0.066, 7.24], [6.01, 0.874, 8.231], [4.958, 5.406, 10.963], [5.057, 2.26, 5.889], [9.622, 5.495, 6.268], [8.757, 2.612, 10.611], [6.004, 2.212, 10.86], [3.342, 8.028, 7.516], [1.396, 0.926, 5.161], [5.08, 5.308, 6.456], [2.064, 0.534, 9.906], [7.576, 10.595, 11.62], [7.493, 1.018, 7.552], [2.099, 0.616, 11.514], [1.471, 5.694, 14.542], [1.676, 6.366, 6.056], [4.82, 5.822, 13.836], [8.144, 3.939, 13.31], [9.95, 3.04, 9.574], [4.261, 6.503, 5.658], [3.319, 10.054, 9.497], [0.108, 5.97, 10.057], [0.707, 5.04, 6.405], [0.135, 9.047, 10.142], [0.707, 1.94, 7.433], [1.038, 3.551, 12.929], [5.08, 1.998, 7.502], [5.752, 1.064, 9.757], [8.936, 5.3, 21.733], [5.478, 10.812, 19.732], [8.298, 7.597, 14.521], [3.685, 2.713, 22.838], [7.185, 2.714, 22.84], [6.998, 5.479, 17.401], [5.434, 6.662, 23.213], [1.943, 9.617, 17.644], [10.735, 0.708, 17.308], [5.405, 8.082, 18.874], [2.3, 7.957, 13.701], [8.772, 9.462, 17.698], [0.181, 9.436, 21.457], [8.937, 3.858, 23.262], [3.684, 9.436, 21.454], [1.903, 10.996, 19.472], [8.897, 5.632, 19.569], [3.688, 6.714, 21.255], [5.42, 10.87, 15.616], [9.803, 2.981, 16.192], [7.179, 9.435, 21.455], [8.929, 10.548, 21.74], [7.182, 6.716, 21.255], [8.93, 1.414, 23.213], [2.073, 5.557, 19.546], [0.158, 7.065, 19.069], [5.432, 10.552, 21.743], [7.189, 4.186, 21.447], [1.934, 3.855, 23.256], [0.04, 1.562, 19.226], [3.419, 3.017, 18.049], [5.386, 4.084, 17.818], [0.134, 8.584, 17.549], [0.185, 6.716, 21.253], [5.437, 5.302, 21.732], [5.433, 1.417, 23.219], [0.181, 7.959, 22.843], [7.338, 8.13, 17.179], [3.683, 7.96, 22.843], [5.306, 7.969, 15.561], [8.929, 9.104, 23.267], [5.411, 5.564, 19.534], [6.854, 1.723, 15.764], [1.948, 8.125, 19.295], [7.11, 6.885, 19.002], [0.183, 2.713, 22.837], [1.932, 6.66, 23.209], [3.687, 4.184, 21.445], [1.933, 1.413, 23.21], [0.181, 1.465, 21.254], [8.814, 8.084, 19.221], [7.155, 1.532, 19.16], [7.179, 7.96, 22.844], [10.443, 9.442, 14.476], [1.961, 4.478, 17.761], [1.932, 10.547, 21.738], [5.389, 9.304, 17.043], [3.673, 6.978, 19.038], [3.786, 5.59, 17.364], [8.945, 10.663, 19.449], [0.694, 3.262, 18.61], [8.668, 0.58, 15.887], [3.69, 1.465, 21.256], [1.932, 9.103, 23.266], [3.887, 1.456, 19.248], [8.854, 2.67, 19.428], [7.18, 1.466, 21.256], [0.185, 4.185, 21.443], [5.43, 9.107, 23.272], [1.936, 5.299, 21.732], [8.933, 6.662, 23.211], [5.435, 3.86, 23.258], [6.973, 10.64, 17.667], [9.314, 8.62, 13.378], [10.364, 7.056, 12.839], [6.815, 6.498, 15.327], [5.524, 2.785, 19.339], [9.034, 4.21, 17.909], [0.491, 1.605, 14.601], [7.448, 2.815, 14.23], [1.819, 10.277, 13.649], [3.451, 6.915, 15.296], [5.236, 3.113, 16.039], [3.358, 8.172, 17.231], [2.799, 2.647, 12.01], [3.494, 1.705, 15.814], [0.529, 3.826, 14.599], [2.295, 10.228, 15.779], [1.97, 3.606, 15.892], [0.307, 5.731, 17.536], [7.953, 9.95, 13.035], [4.709, 2.975, 11.271], [3.851, 10.698, 17.72], [7.237, 2.815, 17.484]]}, "run_times": ["melt and quench of 2 cells with the learned potential PET-MAD, 64 runs (166 atoms): 2,129 to 5,341 s each on 4 vCPUs (AMD EPYC, Intel Xeon).", "r²SCAN relaxation, 128 runs (166 atoms): 112 to 781 s each on 16 vCPUs (AMD EPYC, Intel Xeon).", "HSE06 single point, 4 runs (166 atoms): 390 to 720 s each on 16 vCPUs (AMD EPYC, Intel Xeon)."]}